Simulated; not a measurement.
{"formula": "NiAu14Sn", "space_group": "Amm2", "property": "Mössbauer parameters", "of": {"nucleus": "197Au"}, "method": {"name": "r²SCAN", "program": "dft", "known_error": "Those of linear gold(I) were 11 to 38% too small, and those of square-planar gold(III) up to 1.9 mm/s off, most of all where the measured one is near zero."}, "notes": ["Spin–orbit coupling is left out, which can move the gradients at and beside Au and Sn. In our tests it moved some heavy elements' by next to nothing, and Bi's in Bi₂Se₃ by over half.", "Where the asymmetry is near 1, the signs and Vzz's axis say little."], "caution": "Some of these results are doubtful; see the notes after them.", "values": {"sites": {"Au1": {"isomer_shift_mm_per_s": null, "quadrupole_splitting_mm_per_s": 0.25, "Vzz_1e21_V_per_m2": 2.34, "asymmetry": 0.22, "Vzz_axis": "along a"}, "Au2": {"isomer_shift_mm_per_s": null, "quadrupole_splitting_mm_per_s": 0.4, "Vzz_1e21_V_per_m2": 3.74, "asymmetry": 0.33, "Vzz_axis": "along a"}, "Au3": {"isomer_shift_mm_per_s": null, "quadrupole_splitting_mm_per_s": 0.15}, "Au4": {"isomer_shift_mm_per_s": null, "quadrupole_splitting_mm_per_s": 0.63, "Vzz_1e21_V_per_m2": 5.84, "asymmetry": 0.23, "Vzz_axis": "along its bonds to Au and Sn"}, "Au5": {"isomer_shift_mm_per_s": null, "quadrupole_splitting_mm_per_s": 1.06, "Vzz_1e21_V_per_m2": 9.79, "asymmetry": 0.39, "Vzz_axis": "towards a neighbouring Sn"}, "Au6": {"isomer_shift_mm_per_s": null, "quadrupole_splitting_mm_per_s": 0.23, "Vzz_1e21_V_per_m2": 1.88, "asymmetry": 0.96, "Vzz_axis": "along a"}, "Au7": {"isomer_shift_mm_per_s": null, "quadrupole_splitting_mm_per_s": 0.61, "Vzz_1e21_V_per_m2": 5.63, "asymmetry": 0.31, "Vzz_axis": "along its bonds to Au and Sn"}}}, "structure": {"cell": {"a": 9.596, "b": 5.75, "c": 10.092}, "sites": [["Ni", "2a", 0, 0, 0], ["Au", "2b", 0.5, 0, 0.1601], ["Au", "2b", 0.5, 0, 0.6615], ["Au", "4c", 0.244, 0, 0.832], ["Au", "4c", 0.2552, 0, 0.3282], ["Au", "4d", 0, 0.2472, 0.2509], ["Au", "4e", 0.5, 0.2486, 0.9124], ["Au", "8f", 0.2436, 0.2464, 0.0784], ["Sn", "2a", 0, 0, 0.4989]], "relaxed_in": "r²SCAN", "starting_structure": "a calculated one from the Alexandria database"}, "ground_state": {"method": "r²SCAN", "program": "dft", "energy_above_hull_meV_per_atom": 55, "magnetic_order": "none"}, "notes_on_the_results": {"notes": ["The parameters are for atoms at rest. Velocities are for the γ ray of 77.3 keV. The splitting has the sign of eQVzz, for the ground level's tabulated quadrupole moment Q of +547 mb (Stone, IAEA, INDC(NDS)-0833, 2021). A site's number counts its element's sites in the structure's order.", "At Au1 the isomer shift comes out as −0.50 mm/s.", "At Au1, a coarser mesh of k-points changes the quadrupole splitting by 0.04 mm/s.", "At Au2 the isomer shift comes out as −0.86 mm/s.", "At Au2, a coarser mesh of k-points changes the quadrupole splitting by 0.05 mm/s.", "At Au3 the isomer shift comes out as −0.82 mm/s.", "At Au3, a coarser mesh of k-points changes the quadrupole splitting by 0.06 mm/s.", "So its gradient, in 10²¹ V/m², isn't given as a value: Vzz = +1.46 along its bonds to Au and Ni and η = 0.07.", "At Au4 the isomer shift comes out as −0.78 mm/s.", "At Au4, a coarser mesh of k-points changes the quadrupole splitting by 0.04 mm/s.", "At Au5 the isomer shift comes out as +0.04 mm/s.", "At Au6 the isomer shift comes out as −0.89 mm/s.", "At Au6, a coarser mesh of k-points changes the quadrupole splitting by 0.05 mm/s.", "At Au7 the isomer shift comes out as −0.31 mm/s.", "At Au7, a coarser mesh of k-points changes the quadrupole splitting by 0.06 mm/s.", "By Löwdin's projections in the DFT code, Au4's d orbitals hold 9.76 electrons, and dxy + dx²−y² − (dxz + dyz)/2 − dz² is +0.02, with z along the axis of Vzz; Au5's d orbitals hold 9.73 electrons, and dxy + dx²−y² − (dxz + dyz)/2 − dz² is +0.05, with z along the axis of Vzz; Au7's d orbitals hold 9.75 electrons, and dxy + dx²−y² − (dxz + dyz)/2 − dz² is +0.03, with z along the axis of Vzz. These counts move charge from anions to cations, so they compare only between sites with like neighbours, and to about 0.03 electron. A positive imbalance makes Vzz more positive, but uneven p orbitals, which aren't counted, often outweigh it.", "The isomer shift is against a source in Pt, from the density at the nucleus by a straight line that is fitted to the measured shifts of 12 sites. It misses those by nearly a fifth of their range, so the shift isn't given as a value."]}, "run_times": {"this_property": ["r²SCAN single point with electric field gradients (16 atoms, 847 k-points): 53 s on 16 vCPUs (Intel Xeon).", "r²SCAN single point with electric field gradients on a coarser k-mesh as a check (16 atoms, 400 k-points): 4.3 min on 4 vCPUs (Intel Xeon).", "r²SCAN single point (16 atoms, 768 k-points): 1.7 min on 16 vCPUs (Intel Xeon).", "Together these used 58 vCPU-minutes."]}}